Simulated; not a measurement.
{"formula": "Ni7SbAs2", "space_group": "I4/mmm", "property": "electric field gradients and quadrupole couplings", "method": {"name": "r²SCAN", "program": "our DFT code", "known_error": "In our tests on 74 crystals, 83 quadrupole couplings of various elements lay typically 10% from the measured ones, and within 25% four times in five, though small ones can be far off."}, "notes": ["The gradients are for atoms at rest. Vzz is the tensor's principal value of largest size. A coupling is the size of eQVzz/h, for the isotope's tabulated quadrupole moment Q (Stone, IAEA, INDC(NDS)-0833, 2021). A site's number counts its element's sites in the structure's order.", "Spin–orbit coupling is left out, which can move the gradients at and beside Sb. In our tests it moved some heavy elements' by next to nothing, and Bi's in Bi₂Se₃ by over half."], "caution": "Some of these results are doubtful; see the notes after them.", "structure": {"cell": {"a": 3.801, "c": 17.921}, "sites": [["Ni", "2a", 0, 0, 0], ["Ni", "4d", 0, 0.5, 0.25], ["Ni", "8g", 0, 0.5, 0.0987], ["Sb", "2b", 0, 0, 0.5], ["As", "4e", 0, 0, 0.173]], "relaxed_in": "r²SCAN", "starting_structure": "a calculated one from the Alexandria database"}, "values": {"sites": {"Ni1": {"Vzz_1e21_V_per_m2": -1.9, "asymmetry": 0.0, "isotope": "61Ni", "quadrupole_coupling_size_MHz": 7.44, "highest_NQR_line_MHz": 3.72}, "Ni2": {"Vzz_1e21_V_per_m2": 0.7, "asymmetry": 0.0, "isotope": "61Ni", "quadrupole_coupling_size_MHz": 2.75, "highest_NQR_line_MHz": 1.37}, "Ni3": {"Vzz_1e21_V_per_m2": -0.71, "asymmetry": 0.69, "isotope": "61Ni", "quadrupole_coupling_size_MHz": 2.79, "highest_NQR_line_MHz": 1.5}, "Sb": {"Vzz_1e21_V_per_m2": -3.16, "asymmetry": 0.0, "isotope": "121Sb", "quadrupole_coupling_size_MHz": 41.5, "highest_NQR_line_MHz": 12.5}, "As": {"Vzz_1e21_V_per_m2": 3.29, "asymmetry": 0.0, "Vzz_axis": "along c", "isotope": "75As", "quadrupole_coupling_size_MHz": 24.7, "highest_NQR_line_MHz": 12.4}}}, "ground_state": {"method": "r²SCAN", "program": "our DFT code", "energy_above_hull_meV_per_atom": 20, "magnetic_order": "none"}, "notes_on_the_results": {"notes": ["By Löwdin's projections, As's p orbital along the axis of Vzz holds 1.30 electrons, and the two across it 1.33 each on average. These counts move charge from anions to cations, so they compare only between sites with like neighbours, and to about 0.03 electron. In our tests an imbalance of under 0.2 electron followed the gradient poorly.", "The gradient at Ni1, Ni2 and Ni3 is less sure than the known error says. In our repeats of gradients over 0.3 × 10²¹ V/m² that passed our other checks, our DFT code's and VASP's sizes differed by over a quarter at 17 of 48 sites of Ni and 12 of 44 of Ir, against 4% of all others.", "At Ni1, Ni2, Ni3 and Sb, a coarser mesh of k-points may change the gradient by up to a quarter, or by 0.04 × 10²¹ V/m² where it is small."]}, "run_times": {"this_property": ["Our DFT code, r²SCAN single point with electric field gradients, 2 runs (10 atoms): 14 s (1,600 k-points) and 25 s (3,125 k-points) on 16 vCPUs (AMD EPYC).", "Our DFT code, r²SCAN single point (10 atoms, 675 k-points): 18 s on 4 vCPUs (AMD EPYC).", "Together these used 12 vCPU-minutes."]}}